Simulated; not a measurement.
{"film": "porous organosilicate glass (SiCOH) with two methyl groups to three Si", "gas": "HCl", "bond": "Si–O", "reaction": "Si–O + HCl → Si–Cl + H–O", "method": "Plane-wave PAW DFT in VASP 6.6.1, at Γ, in fixed periodic cells with one molecule and no spin. The learned potential PET-MAD, with D3(BJ), proposed paths from each bond's roomiest sides, chose the bonds that DFT repeats, and chose the optimiser's steps. r²SCAN+rVV10 converged every minimum and saddle on its own forces at 400 eV, and relaxed down both sides of each saddle. Vibrations, and the energies that an outcome or a doubt quotes, are also at those settings. The other energies are single points at those structures, at 600 eV and with harder PAW datasets for most non-metals, in r²SCAN+rVV10, r²SCAN, rev-vdW-DF2 and PBE0-D3(BJ), of which the last three may prefer other structures. The top and the products were also tried as a triplet and with opposed spins, in r²SCAN+rVV10.", "cells": "The film is modelled by 5 periodic cells, with no surface, which were chosen from 12 for a low energy and a wide gap. Each was built from chosen groups, with no dangling bond, by Wooten, Winer and Weaire's bond switching on our own rough springs, at a chosen 1.12 g/cm³ and around a pore about 1 nm wide, so its chemistry is assumed, and a deposited film has more defects. The learned potential PET-MAD-S 1.6 then relaxed each, with or without a brief anneal, and kept whichever of 50 or more local disturbances lowered it, and r²SCAN+rVV10 relaxed it to zero stress. This record uses 3 of them, with their atoms relaxed again in VASP.", "atoms_in_a_cell": {"Si": 27, "C": 18, "O": 45, "H": 54}, "check_against_measurements": "These reactions missed our check against the literature, which is thin, and covers only H₂O and H₂ at Si–O, Ge–O, Si–Si and Si–N. With zero-point energies, r²SCAN+rVV10's lowest energies of reaction were 0.5 to 1.6 eV under four measured enthalpies, in silica, a sodium silicate and amorphous silicon, with one sign right. That mean error of 1.1 eV, or 530% of their size, misses both our first mark of 35% and the looser 0.3 eV that replaced it. Looking afterwards, we found each measured value between our lowest and typical ones, so these quickly made cells' most strained bonds are probably weaker than those that such measurements see. Only two of three measured orders were right, as H₂ came out harder to free from silicon than from its nitride. Two barriers met their mark of 25% on average, which says little: H₂'s release from silicon was 36% too high, and SiO₂'s typical barrier for H₂O matched a value that a model only extrapolates from the growth of cracks.", "known_errors": "In 14 such reactions of small molecules, all four functionals put the top too low against CCSD(T), by 0.16 to 0.23 eV on average (12 to 18%). So their agreement doesn't bound the error, and a rate may be 10³ to 10⁴ times too high at 25 °C, though tunnelling would raise the true one. Their energies of reaction were 0.03 to 0.05 eV off (4 to 8%). At 26 bonds in films, none of them a sulphide or selenide, our second DFT code agreed in r²SCAN+rVV10 to about 0.01 eV (1 to 2%). So did a 2×2×2 mesh, but for In₂O₃ and silicon's Si–Si, where it was 0.05 to 0.08 eV higher (3 to 13%). The search can miss the molecule's lowest pose near a bond, which leaves a barrier too low. The rest is by the learned potential. In a cell twice as wide, tops moved by 0.05 eV on average (3%) and products by 0.08 eV (13%), mostly down. The choice of random bonds leaves a typical value unsure by about 0.2 eV (11% of a top, and 27% of an energy of reaction), and a lowest value depends on these cells' few most strained bonds. In eight cases of silicon's compounds with no metal, a search with twice the effort moved no lowest or median top or energy of reaction by over 0.07 eV (7% of their mean size).", "definitions": "The molecule H–Y splits across one of the film's bonds M–X, to give M–Y and X–H. Here M is Si, X is O, and Y is the molecule's Cl. Energies over the free gas include the strain of making room in a cell of fixed volume, which a surface would spare, and which can outweigh the bonds' own energies in a dense film or for a large molecule. The molecule reacts alone, inside the film. A second molecule, a surface, a charge or a radical can lower the barrier greatly. Other reactions, as where H goes to an atom that isn't bonded to M, weren't searched, and may be easier or end lower. These products too may lie lower once they have moved further apart. The top is the path's highest saddle, and the barrier counts from the lowest minimum found before it, which is usually the intact molecule near the bond or bound to M. Its way through the film to that minimum isn't included, and may be the slower step. The potential also proposed other forms of the molecule and of the products near the path's two ends, and the ways between those and the path weren't followed. The energy of reaction is that of the products' lowest form found. Where the film relaxed lower once the gas was taken away, energies count from that. Rates are for one bond, by harmonic transition-state theory, with no tunnelling or back reaction. Only the molecule, M, X and X's own H vibrate, none more softly than 60 cm⁻¹. A prefactor goes with the barrier as given, and so holds the zero-point term. The rate at 1 bar is the rate once there times the chance that a molecule is there, in equilibrium with an ideal gas, and free energies have each gas at 1 bar. The film needn't last at these temperatures.", "search": "The cells have 270 such bonds. The potential searched 24 at random, and 24 more whose tops or products were their cell's lowest in a quicker look at the rest. At the random ones it found a saddle at 20 and products that didn't last at 4. Those counts aren't DFT's.", "summary_eV": {"the lowest top over the free gas": {"r²SCAN+rVV10": 0.85, "r²SCAN": 1.05, "rev-vdW-DF2": 0.85, "PBE0-D3(BJ)": 0.85, "note": "The path's stretches weren't all joined by saddles' own descents, so it may have a further hump."}, "the barrier at the bond with the lowest top": {"r²SCAN+rVV10": 1.27, "r²SCAN": 1.31, "rev-vdW-DF2": 1.25, "PBE0-D3(BJ)": 1.27, "note": "The path's stretches weren't all joined by saddles' own descents, so it may have a further hump."}, "the lowest energy of reaction": {"r²SCAN+rVV10": -0.22, "r²SCAN": -0.07, "rev-vdW-DF2": -0.23, "PBE0-D3(BJ)": -0.25}, "a typical top over the free gas": {"r²SCAN+rVV10": 1.2, "r²SCAN": 1.4, "rev-vdW-DF2": 1.16, "PBE0-D3(BJ)": 1.24, "note": "It's over 3 bonds."}, "a typical barrier": {"r²SCAN+rVV10": 1.61, "r²SCAN": 1.65, "rev-vdW-DF2": 1.56, "PBE0-D3(BJ)": 1.65, "note": "It's over 3 bonds."}, "a typical energy of reaction": {"r²SCAN+rVV10": 0.42, "r²SCAN": 0.65, "rev-vdW-DF2": 0.47, "PBE0-D3(BJ)": 0.45, "note": "It's over 3 bonds."}}, "methods_agree_on": {"the sign of the lowest energy of reaction": true, "the sign of a typical energy of reaction": true, "the order of the bonds' tops": true, "the order of their energies of reaction": true}, "bonds": [{"cell": 1, "atoms_M_and_X": [5, 53], "chosen_for": "being typical", "outcome": "The path has one saddle. The barrier counts from another minimum of the molecule's, which lies 0.08 eV under the path's start. That minimum was found close by in another search, which may not be among these runs. With the rest of the film held, the reacting atoms have no unstable vibration at the top, so their softest stands in for it, and any rate is rougher.", "over_the_free_gas_and_the_bare_film_eV": {"before the top": {"r²SCAN+rVV10": -0.45, "r²SCAN": -0.28, "rev-vdW-DF2": -0.45, "PBE0-D3(BJ)": -0.46}, "top": {"r²SCAN+rVV10": 1.33, "r²SCAN": 1.56, "rev-vdW-DF2": 1.31, "PBE0-D3(BJ)": 1.37}, "products": {"r²SCAN+rVV10": 0.58, "r²SCAN": 0.82, "rev-vdW-DF2": 0.62, "PBE0-D3(BJ)": 0.61}}, "barrier_eV": {"r²SCAN+rVV10": 1.78, "r²SCAN": 1.84, "rev-vdW-DF2": 1.76, "PBE0-D3(BJ)": 1.84}, "r²SCAN+rVV10": {"zero-point_energies_to_add_eV": {"before the top": 0.05, "top": 0.1, "products": 0.14}, "bare_film": {"M's_neighbours_Å": "O 1.61, O 1.61, O 1.62, O 1.63", "X's_neighbours_Å": "Si 1.61, Si 1.62", "angles_at_X_from_M_degrees": [149], "distances_Å": {"M–X": 1.61}, "Bader_charges": {"M": 3.26, "X": -1.65}, "gap_at_Γ_eV": {"r²SCAN+rVV10": 6.24, "PBE0-D3(BJ)": 7.77}}, "before the top": {"distances_Å": {"M–X": 1.61, "M–Y": 5.21, "Y–H": 1.3, "X–H": 5.56}, "Bader_charges": {"M": 3.26, "X": -1.65, "Y": -0.39, "H": 0.37}, "Y's_neighbours_Å": "H 1.30", "gap_at_Γ_eV": {"r²SCAN+rVV10": 6.22, "PBE0-D3(BJ)": 7.75}}, "top": {"distances_Å": {"M–X": 1.89, "M–Y": 2.43, "Y–H": 1.86, "X–H": 1.01}, "Bader_charges": {"M": 3.19, "X": -1.54, "Y": -0.71, "H": 0.65}, "gap_at_Γ_eV": {"r²SCAN+rVV10": 5.73, "PBE0-D3(BJ)": 7.18}}, "products": {"distances_Å": {"M–X": 2.94, "M–Y": 2.06, "Y–H": 2.62, "X–H": 0.97}, "Bader_charges": {"M": 3.19, "X": -1.48, "Y": -0.76, "H": 0.65}, "Y's_neighbours_Å": "Si 2.06", "gap_at_Γ_eV": {"r²SCAN+rVV10": 6.05, "PBE0-D3(BJ)": 7.55}}, "atoms_about_M_at_the_top_Å": "Si(M) 0.00 0.00 0.00; O 1.04 -0.03 -1.24; O 0.63 -0.92 1.18; O 0.06 1.46 0.74; O(X) -1.50 0.65 -0.95; H(H) -1.95 -0.24 -1.09; Cl(Y) -1.40 -1.92 -0.52; Si -1.96 1.88 -2.03; O -0.18 -0.79 -3.43; O -0.92 3.08 -1.96; O -1.92 1.21 -3.49; H -4.10 -0.72 -0.50; O -3.45 2.25 -1.57", "rates": {"25 °C": {"log10_prefactor_per_s": 10.8, "log10_rate_once_there_per_s": -19.3, "log10_rate_at_1_bar_per_s": -19.5, "its_range_over_the_methods": [-23.0, -19.2], "free_energy_of_reaction_eV": 1.15}, "400 °C": {"log10_prefactor_per_s": 11.1, "log10_rate_once_there_per_s": -2.2, "log10_rate_at_1_bar_per_s": -5.8, "its_range_over_the_methods": [-7.5, -5.7], "free_energy_of_reaction_eV": 1.72}, "900 °C": {"log10_prefactor_per_s": 11.2, "log10_rate_once_there_per_s": 3.5, "log10_rate_at_1_bar_per_s": -1.1, "its_range_over_the_methods": [-2.1, -1.1], "free_energy_of_reaction_eV": 2.44}}}}, {"cell": 1, "atoms_M_and_X": [15, 78], "chosen_for": "low products", "outcome": "The path has one saddle. With the rest of the film held, the reacting atoms have no unstable vibration at the top, so their softest stands in for it, and any rate is rougher. The products' lowest form is 0.09 eV under the path's own end.", "over_the_free_gas_and_the_bare_film_eV": {"before the top": {"r²SCAN+rVV10": -0.36, "r²SCAN": -0.2, "rev-vdW-DF2": -0.34, "PBE0-D3(BJ)": -0.36}, "top": {"r²SCAN+rVV10": 0.89, "r²SCAN": 1.13, "rev-vdW-DF2": 0.91, "PBE0-D3(BJ)": 0.93}, "products": {"r²SCAN+rVV10": -0.22, "r²SCAN": -0.07, "rev-vdW-DF2": -0.23, "PBE0-D3(BJ)": -0.25}}, "barrier_eV": {"r²SCAN+rVV10": 1.26, "r²SCAN": 1.33, "rev-vdW-DF2": 1.25, "PBE0-D3(BJ)": 1.29}, "r²SCAN+rVV10": {"zero-point_energies_to_add_eV": {"before the top": 0.05, "top": 0.12, "products": 0.13}, "bare_film": {"M's_neighbours_Å": "O 1.63, O 1.63, O 1.63, C 1.84", "X's_neighbours_Å": "Si 1.63, Si 1.63", "angles_at_X_from_M_degrees": [151], "distances_Å": {"M–X": 1.63}, "Bader_charges": {"M": 3.16, "X": -1.65}, "gap_at_Γ_eV": {"r²SCAN+rVV10": 6.24, "PBE0-D3(BJ)": 7.77}}, "before the top": {"distances_Å": {"M–X": 1.65, "M–Y": 4.03, "Y–H": 1.31, "X–H": 1.84}, "Bader_charges": {"M": 3.15, "X": -1.63, "Y": -0.4, "H": 0.37}, "Y's_neighbours_Å": "H 1.31", "gap_at_Γ_eV": {"r²SCAN+rVV10": 6.27, "PBE0-D3(BJ)": 7.81}}, "top": {"distances_Å": {"M–X": 1.89, "M–Y": 2.38, "Y–H": 2.05, "X–H": 0.99}, "Bader_charges": {"M": 3.05, "X": -1.52, "Y": -0.76, "H": 0.66}, "gap_at_Γ_eV": {"r²SCAN+rVV10": 5.58, "PBE0-D3(BJ)": 6.98}}, "products": {"distances_Å": {"M–X": 4.38, "M–Y": 2.07, "Y–H": 2.35, "X–H": 0.97}, "Bader_charges": {"M": 3.08, "X": -1.48, "Y": -0.77, "H": 0.65}, "Y's_neighbours_Å": "Si 2.07", "gap_at_Γ_eV": {"r²SCAN+rVV10": 6.17, "PBE0-D3(BJ)": 7.76}}, "atoms_about_M_at_the_top_Å": "Si(M) 0.00 0.00 0.00; O 0.97 0.98 0.85; O -1.15 1.00 -0.69; C -1.07 -0.93 1.20; O(X) 0.82 0.10 -1.70; H(H) 1.49 -0.63 -1.68; Cl(Y) 1.34 -1.96 -0.12; H -0.44 -1.26 2.03; H -1.86 -0.27 1.57; H -1.53 -1.82 0.76; Si 0.80 1.23 -2.99; O 3.40 0.66 0.00; O 0.82 2.71 -2.36; C -0.67 0.89 -4.02; O 2.17 0.95 -3.80; H 3.34 -1.70 -2.85; H 2.88 -4.24 0.49", "rates": {"25 °C": {"log10_prefactor_per_s": 10.6, "log10_rate_once_there_per_s": -10.7, "log10_rate_at_1_bar_per_s": -12.0, "its_range_over_the_methods": [-16.0, -12.0], "free_energy_of_reaction_eV": 0.33}, "400 °C": {"log10_prefactor_per_s": 11.1, "log10_rate_once_there_per_s": 1.7, "log10_rate_at_1_bar_per_s": -2.6, "its_range_over_the_methods": [-4.3, -2.6], "free_energy_of_reaction_eV": 0.87}, "900 °C": {"log10_prefactor_per_s": 11.3, "log10_rate_once_there_per_s": 5.9, "log10_rate_at_1_bar_per_s": 0.8, "its_range_over_the_methods": [-0.3, 0.8], "free_energy_of_reaction_eV": 1.56}}}}, {"cell": 2, "atoms_M_and_X": [8, 46], "chosen_for": "being typical", "outcome": "The path has one saddle. The barrier counts from another minimum of the molecule's, which lies 0.09 eV under the path's start. With the rest of the film held, the reacting atoms have no unstable vibration at the top, so their softest stands in for it, and any rate is rougher. The products' lowest form is 0.06 eV under the path's own end.", "over_the_free_gas_and_the_bare_film_eV": {"before the top": {"r²SCAN+rVV10": -0.42, "r²SCAN": -0.24, "rev-vdW-DF2": -0.41, "PBE0-D3(BJ)": -0.42}, "top": {"r²SCAN+rVV10": 1.12, "r²SCAN": 1.35, "rev-vdW-DF2": 1.08, "PBE0-D3(BJ)": 1.17}, "products": {"r²SCAN+rVV10": 0.38, "r²SCAN": 0.62, "rev-vdW-DF2": 0.46, "PBE0-D3(BJ)": 0.39}}, "barrier_eV": {"r²SCAN+rVV10": 1.54, "r²SCAN": 1.59, "rev-vdW-DF2": 1.49, "PBE0-D3(BJ)": 1.59}, "r²SCAN+rVV10": {"zero-point_energies_to_add_eV": {"before the top": 0.05, "top": 0.11, "products": 0.13}, "bare_film": {"M's_neighbours_Å": "O 1.62, O 1.63, O 1.63, C 1.84", "X's_neighbours_Å": "Si 1.60, Si 1.62", "angles_at_X_from_M_degrees": [150], "distances_Å": {"M–X": 1.62}, "Bader_charges": {"M": 3.16, "X": -1.64}, "gap_at_Γ_eV": {"r²SCAN+rVV10": 6.22, "PBE0-D3(BJ)": 7.7}}, "before the top": {"distances_Å": {"M–X": 1.62, "M–Y": 5.05, "Y–H": 1.3, "X–H": 4.4}, "Bader_charges": {"M": 3.16, "X": -1.64, "Y": -0.38, "H": 0.36}, "Y's_neighbours_Å": "H 1.30", "gap_at_Γ_eV": {"r²SCAN+rVV10": 6.25, "PBE0-D3(BJ)": 7.74}}, "top": {"distances_Å": {"M–X": 1.96, "M–Y": 2.38, "Y–H": 1.92, "X–H": 1.0}, "Bader_charges": {"M": 3.04, "X": -1.52, "Y": -0.73, "H": 0.66}, "gap_at_Γ_eV": {"r²SCAN+rVV10": 5.59, "PBE0-D3(BJ)": 6.95}}, "products": {"distances_Å": {"M–X": 3.27, "M–Y": 2.05, "Y–H": 3.02, "X–H": 0.97}, "Bader_charges": {"M": 3.07, "X": -1.5, "Y": -0.77, "H": 0.67}, "Y's_neighbours_Å": "Si 2.05", "gap_at_Γ_eV": {"r²SCAN+rVV10": 6.22, "PBE0-D3(BJ)": 7.69}}, "atoms_about_M_at_the_top_Å": "Si(M) 0.00 0.00 0.00; O -0.74 1.16 -0.87; O 0.28 -1.31 -0.99; C 1.76 0.49 0.40; O(X) -1.67 -0.92 0.47; H(H) -1.81 -0.45 1.34; Cl(Y) -0.54 0.69 2.21; H 1.78 1.53 0.73; H 2.40 0.37 -0.48; H 2.18 -0.13 1.20; Si -2.79 -2.12 0.14; O -2.10 -3.24 -0.75; O -4.04 -1.46 -0.63; O -3.21 -2.68 1.58", "rates": {"25 °C": {"log10_prefactor_per_s": 10.7, "log10_rate_once_there_per_s": -15.4, "log10_rate_at_1_bar_per_s": -15.9, "its_range_over_the_methods": [-19.4, -15.1], "free_energy_of_reaction_eV": 0.94}, "400 °C": {"log10_prefactor_per_s": 11.0, "log10_rate_once_there_per_s": -0.5, "log10_rate_at_1_bar_per_s": -4.2, "its_range_over_the_methods": [-5.8, -3.8], "free_energy_of_reaction_eV": 1.49}, "900 °C": {"log10_prefactor_per_s": 11.2, "log10_rate_once_there_per_s": 4.5, "log10_rate_at_1_bar_per_s": -0.1, "its_range_over_the_methods": [-1.1, 0.0], "free_energy_of_reaction_eV": 2.2}}}}, {"cell": 2, "atoms_M_and_X": [20, 84], "chosen_for": "a low top", "outcome": "The path has one saddle. With the rest of the film held, the reacting atoms have no unstable vibration at the top, so their softest stands in for it, and any rate is rougher.", "over_the_free_gas_and_the_bare_film_eV": {"before the top": {"r²SCAN+rVV10": -0.42, "r²SCAN": -0.26, "rev-vdW-DF2": -0.4, "PBE0-D3(BJ)": -0.41}, "top": {"r²SCAN+rVV10": 0.85, "r²SCAN": 1.05, "rev-vdW-DF2": 0.85, "PBE0-D3(BJ)": 0.85}, "products": {"r²SCAN+rVV10": 0.04, "r²SCAN": 0.24, "rev-vdW-DF2": 0.07, "PBE0-D3(BJ)": 0.05}}, "barrier_eV": {"r²SCAN+rVV10": 1.27, "r²SCAN": 1.31, "rev-vdW-DF2": 1.25, "PBE0-D3(BJ)": 1.27}, "r²SCAN+rVV10": {"zero-point_energies_to_add_eV": {"before the top": 0.05, "top": 0.11, "products": 0.12}, "bare_film": {"M's_neighbours_Å": "O 1.62, O 1.63, O 1.64, C 1.83", "X's_neighbours_Å": "Si 1.62, Si 1.64", "angles_at_X_from_M_degrees": [133], "distances_Å": {"M–X": 1.64}, "Bader_charges": {"M": 3.16, "X": -1.64}, "gap_at_Γ_eV": {"r²SCAN+rVV10": 6.22, "PBE0-D3(BJ)": 7.7}}, "before the top": {"distances_Å": {"M–X": 1.65, "M–Y": 4.18, "Y–H": 1.3, "X–H": 1.87}, "Bader_charges": {"M": 3.15, "X": -1.63, "Y": -0.4, "H": 0.37}, "Y's_neighbours_Å": "H 1.30", "gap_at_Γ_eV": {"r²SCAN+rVV10": 6.23, "PBE0-D3(BJ)": 7.74}}, "top": {"distances_Å": {"M–X": 1.83, "M–Y": 2.43, "Y–H": 2.0, "X–H": 1.0}, "Bader_charges": {"M": 3.07, "X": -1.56, "Y": -0.75, "H": 0.68}, "gap_at_Γ_eV": {"r²SCAN+rVV10": 5.65, "PBE0-D3(BJ)": 7.06}}, "products": {"distances_Å": {"M–X": 3.16, "M–Y": 2.08, "Y–H": 2.24, "X–H": 0.97}, "Bader_charges": {"M": 3.08, "X": -1.47, "Y": -0.77, "H": 0.64}, "Y's_neighbours_Å": "Si 2.08", "gap_at_Γ_eV": {"r²SCAN+rVV10": 6.22, "PBE0-D3(BJ)": 7.73}}, "atoms_about_M_at_the_top_Å": "Si(M) 0.00 0.00 0.00; O 0.54 -1.53 -0.04; O 0.06 0.43 -1.61; O(X) -1.81 -0.02 -0.23; C 1.08 1.30 0.75; H(H) -2.17 -0.22 0.68; Cl(Y) -0.91 -0.36 2.23; H 1.57 0.91 1.64; H 0.48 2.16 1.06; H 1.82 1.64 0.02; Si -2.69 -0.42 -1.64; O -2.07 -1.75 -2.26; H -2.27 -3.01 0.19; O -2.70 0.82 -2.63; H 1.30 0.21 3.96; O -4.15 -0.69 -1.04; H -2.24 0.13 4.39", "rates": {"25 °C": {"log10_prefactor_per_s": 10.6, "log10_rate_once_there_per_s": -10.9, "log10_rate_at_1_bar_per_s": -11.4, "its_range_over_the_methods": [-14.5, -11.2], "free_energy_of_reaction_eV": 0.58}, "400 °C": {"log10_prefactor_per_s": 11.0, "log10_rate_once_there_per_s": 1.5, "log10_rate_at_1_bar_per_s": -2.2, "its_range_over_the_methods": [-3.7, -2.2], "free_energy_of_reaction_eV": 1.12}, "900 °C": {"log10_prefactor_per_s": 11.2, "log10_rate_once_there_per_s": 5.7, "log10_rate_at_1_bar_per_s": 0.9, "its_range_over_the_methods": [0.1, 1.0], "free_energy_of_reaction_eV": 1.8}}}, "doubts": ["Some of these results are doubtful; see the notes after them."], "notes_on_the_results": {"doubts": ["The path's stretches weren't all joined by saddles' own descents, so it may have a further hump."]}}, {"cell": 3, "atoms_M_and_X": [9, 72], "chosen_for": "being typical", "outcome": "The path has one saddle. With the rest of the film held, the reacting atoms have no unstable vibration at the top, so their softest stands in for it, and any rate is rougher. The products' lowest form is 0.12 eV under the path's own end.", "over_the_free_gas_and_the_bare_film_eV": {"before the top": {"r²SCAN+rVV10": -0.34, "r²SCAN": -0.22, "rev-vdW-DF2": -0.34, "PBE0-D3(BJ)": -0.35}, "top": {"r²SCAN+rVV10": 1.16, "r²SCAN": 1.31, "rev-vdW-DF2": 1.09, "PBE0-D3(BJ)": 1.17}, "products": {"r²SCAN+rVV10": 0.31, "r²SCAN": 0.52, "rev-vdW-DF2": 0.35, "PBE0-D3(BJ)": 0.34}}, "barrier_eV": {"r²SCAN+rVV10": 1.5, "r²SCAN": 1.53, "rev-vdW-DF2": 1.43, "PBE0-D3(BJ)": 1.52}, "r²SCAN+rVV10": {"zero-point_energies_to_add_eV": {"before the top": 0.05, "top": 0.11, "products": 0.13}, "bare_film": {"M's_neighbours_Å": "O 1.62, O 1.62, O 1.63, C 1.84", "X's_neighbours_Å": "Si 1.62, Si 1.62", "angles_at_X_from_M_degrees": [141], "distances_Å": {"M–X": 1.62}, "Bader_charges": {"M": 3.15, "X": -1.64}, "gap_at_Γ_eV": {"r²SCAN+rVV10": 6.33, "PBE0-D3(BJ)": 7.82}}, "before the top": {"distances_Å": {"M–X": 1.64, "M–Y": 4.11, "Y–H": 1.3, "X–H": 1.91}, "Bader_charges": {"M": 3.15, "X": -1.63, "Y": -0.39, "H": 0.37}, "Y's_neighbours_Å": "H 1.30", "gap_at_Γ_eV": {"r²SCAN+rVV10": 6.35, "PBE0-D3(BJ)": 7.87}}, "top": {"distances_Å": {"M–X": 1.89, "M–Y": 2.4, "Y–H": 1.92, "X–H": 1.0}, "Bader_charges": {"M": 3.05, "X": -1.54, "Y": -0.74, "H": 0.67}, "gap_at_Γ_eV": {"r²SCAN+rVV10": 5.61, "PBE0-D3(BJ)": 7.02}}, "products": {"distances_Å": {"M–X": 3.43, "M–Y": 2.04, "Y–H": 2.93, "X–H": 0.97}, "Bader_charges": {"M": 3.06, "X": -1.49, "Y": -0.76, "H": 0.67}, "Y's_neighbours_Å": "Si 2.04", "gap_at_Γ_eV": {"r²SCAN+rVV10": 6.2, "PBE0-D3(BJ)": 7.71}}, "atoms_about_M_at_the_top_Å": "Si(M) 0.00 0.00 0.00; O 1.02 -0.70 -1.06; O -0.91 -1.20 0.71; C 0.96 0.59 1.50; O(X) -1.41 0.20 -1.24; H(H) -1.27 1.16 -1.49; Cl(Y) 0.03 2.31 -0.67; H 1.42 -0.26 2.01; H 0.29 1.09 2.21; H 1.73 1.30 1.21; Si -2.16 -0.77 -2.41; C -1.21 -2.29 -2.74; O -3.65 -1.10 -1.90; O -2.22 0.27 -3.67", "rates": {"25 °C": {"log10_prefactor_per_s": 10.6, "log10_rate_once_there_per_s": -14.8, "log10_rate_at_1_bar_per_s": -16.3, "its_range_over_the_methods": [-18.9, -15.2], "free_energy_of_reaction_eV": 0.86}, "400 °C": {"log10_prefactor_per_s": 11.0, "log10_rate_once_there_per_s": -0.3, "log10_rate_at_1_bar_per_s": -4.5, "its_range_over_the_methods": [-5.6, -4.0], "free_energy_of_reaction_eV": 1.4}, "900 °C": {"log10_prefactor_per_s": 11.1, "log10_rate_once_there_per_s": 4.6, "log10_rate_at_1_bar_per_s": -0.4, "its_range_over_the_methods": [-1.0, -0.1], "free_energy_of_reaction_eV": 2.09}}}}, {"cell": 3, "atoms_M_and_X": [20, 56], "chosen_for": "a low top", "outcome": "The path has one saddle. The barrier counts from another minimum of the molecule's, which lies 0.04 eV under the path's start. With the rest of the film held, the reacting atoms have no unstable vibration at the top, so their softest stands in for it, and any rate is rougher.", "over_the_free_gas_and_the_bare_film_eV": {"before the top": {"r²SCAN+rVV10": -0.34, "r²SCAN": -0.14, "rev-vdW-DF2": -0.32, "PBE0-D3(BJ)": -0.32}, "top": {"r²SCAN+rVV10": 0.88, "r²SCAN": 1.05, "rev-vdW-DF2": 0.86, "PBE0-D3(BJ)": 0.89}, "products": {"r²SCAN+rVV10": -0.06, "r²SCAN": 0.06, "rev-vdW-DF2": -0.05, "PBE0-D3(BJ)": -0.07}}, "barrier_eV": {"r²SCAN+rVV10": 1.21, "r²SCAN": 1.19, "rev-vdW-DF2": 1.17, "PBE0-D3(BJ)": 1.21}, "r²SCAN+rVV10": {"zero-point_energies_to_add_eV": {"before the top": 0.06, "top": 0.12, "products": 0.12}, "bare_film": {"M's_neighbours_Å": "O 1.62, O 1.63, O 1.63, C 1.83", "X's_neighbours_Å": "Si 1.63, Si 1.63", "angles_at_X_from_M_degrees": [144], "distances_Å": {"M–X": 1.63}, "Bader_charges": {"M": 3.16, "X": -1.65}, "gap_at_Γ_eV": {"r²SCAN+rVV10": 6.33, "PBE0-D3(BJ)": 7.82}}, "before the top": {"distances_Å": {"M–X": 1.63, "M–Y": 4.15, "Y–H": 1.3, "X–H": 4.58}, "Bader_charges": {"M": 3.16, "X": -1.65, "Y": -0.4, "H": 0.38}, "Y's_neighbours_Å": "H 1.30", "gap_at_Γ_eV": {"r²SCAN+rVV10": 6.22, "PBE0-D3(BJ)": 7.71}}, "top": {"distances_Å": {"M–X": 1.93, "M–Y": 2.34, "Y–H": 2.07, "X–H": 0.99}, "Bader_charges": {"M": 3.05, "X": -1.52, "Y": -0.74, "H": 0.66}, "gap_at_Γ_eV": {"r²SCAN+rVV10": 5.75, "PBE0-D3(BJ)": 7.18}}, "products": {"distances_Å": {"M–X": 3.7, "M–Y": 2.07, "Y–H": 2.41, "X–H": 0.97}, "Bader_charges": {"M": 3.08, "X": -1.46, "Y": -0.77, "H": 0.64}, "Y's_neighbours_Å": "Si 2.07", "gap_at_Γ_eV": {"r²SCAN+rVV10": 6.25, "PBE0-D3(BJ)": 7.74}}, "atoms_about_M_at_the_top_Å": "Si(M) 0.00 0.00 0.00; O 1.07 -0.31 1.18; O 0.81 -0.38 -1.40; C -1.35 -1.29 -0.09; O(X) 0.51 1.80 -0.48; Cl(Y) -1.49 1.36 1.18; H(H) -0.05 2.37 0.10; H -0.92 -2.25 -0.40; H -2.10 -1.00 -0.83; H -1.85 -1.40 0.87; Si 1.64 2.50 -1.55; H -2.28 2.51 -1.24; O 3.06 1.79 -1.26; O 1.18 2.22 -3.06; H -3.97 0.14 0.93; H -1.37 3.69 -2.21; H -0.43 4.09 2.23; C 1.68 4.29 -1.19; H 0.68 4.73 -1.09", "rates": {"25 °C": {"log10_prefactor_per_s": 10.8, "log10_rate_once_there_per_s": -9.8, "log10_rate_at_1_bar_per_s": -11.7, "its_range_over_the_methods": [-14.7, -11.3], "free_energy_of_reaction_eV": 0.47}, "400 °C": {"log10_prefactor_per_s": 11.3, "log10_rate_once_there_per_s": 2.2, "log10_rate_at_1_bar_per_s": -2.4, "its_range_over_the_methods": [-3.7, -2.3], "free_energy_of_reaction_eV": 1.01}, "900 °C": {"log10_prefactor_per_s": 11.4, "log10_rate_once_there_per_s": 6.2, "log10_rate_at_1_bar_per_s": 0.9, "its_range_over_the_methods": [0.1, 1.0], "free_energy_of_reaction_eV": 1.67}}}}], "run_times": ["r²SCAN+rVV10 relaxation of the film alone, in VASP, 3 runs (144 atoms): 348 to 541 s each on 16 vCPUs (AMD EPYC).", "a search for the reaction's paths with the learned potential PET-MAD and D3(BJ), 3 runs (146 atoms): 7,676 to 11,317 s each on 8 vCPUs (AMD EPYC, Intel Xeon).", "r²SCAN+rVV10 search for the saddle and its two sides, in VASP, with the learned potential PET-MAD choosing the steps, 6 runs (146 atoms): 2,032 to 4,270 s each on 16 vCPUs (AMD EPYC).", "r²SCAN+rVV10 relaxation of the products, in VASP, with the learned potential PET-MAD choosing the steps, 6 runs (146 atoms): 296 to 995 s each on 16 vCPUs (AMD EPYC, Intel Xeon).", "single points in r²SCAN+rVV10, then rev-vdW-DF2, then r²SCAN, then PBE0-D3(BJ), in VASP, 22 runs (2 to 146 atoms): 176 to 2,842 s each on 16 vCPUs (AMD EPYC, Intel Xeon).", "r²SCAN+rVV10 vibrations of the reacting atoms, by finite differences, in VASP, 24 runs (144 to 146 atoms): 758 to 2,729 s each on 16 vCPUs (AMD EPYC, Intel Xeon).", "r²SCAN+rVV10 single points with no spin, opposed spins and as a triplet, in VASP, 12 runs (146 atoms): 751 to 2,031 s each on 16 vCPUs (AMD EPYC, Intel Xeon).", "r²SCAN+rVV10 relaxation of the film once the gas is taken out, in VASP, with the learned potential PET-MAD choosing the steps, 6 runs (144 atoms): 370 to 875 s each on 16 vCPUs (AMD EPYC, Intel Xeon).", "r²SCAN+rVV10 relaxation and vibrations of the free gas, in VASP (2 atoms): 303 s on 16 vCPUs (Intel Xeon)."]}